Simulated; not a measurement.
{"formula": "FeIr2", "space_group": "Cm", "property": "electric field gradients and quadrupole couplings", "method": {"name": "r²SCAN", "program": "dft", "known_error": "These runs use the DFT code's usual PAW data, as the ground state did."}, "notes": ["The gradients are for atoms at rest. Vzz is the tensor's principal value of largest size. A coupling is the size of eQVzz/h, for the isotope's tabulated quadrupole moment Q (Stone, IAEA, INDC(NDS)-0833, 2021). A site's number counts its element's sites in the structure's order.", "Spin–orbit coupling is left out, which can move the gradients at and beside Ir. In our tests it moved some heavy elements' by next to nothing, and Bi's in Bi₂Se₃ by over half.", "The gradients are those of the magnetic state, whose order, uneven filling of the orbitals or slight distortion can give a site a gradient or an asymmetry that the structure's symmetry forbids. Where it makes a site's atoms differ, the largest is given. An NQR line leaves out the hyperfine field of that order, which would split it.", "The remaining notes are on the crystal's structure and ground state.", "r²SCAN puts the magnetic metals Cr, Fe and Co too low in energy beside many of their compounds, so one that has been made can seem unstable, most of all where that element is among its competing phases.", "r²SCAN can give a metal moments that are too large, or that the real one lacks, and can choose the wrong order."], "caution": "Some of these results are doubtful; see the notes after them.", "values": {"sites": {"Fe1": {"Vzz_1e21_V_per_m2": 1.55, "asymmetry": 0.96}, "Fe2": {"Vzz_1e21_V_per_m2": -1.77, "asymmetry": 0.2}, "Ir1": {"Vzz_1e21_V_per_m2": -4.93, "asymmetry": 0.09, "Vzz_axis": "at 20° to its shortest bond (to Fe)", "isotope": "191Ir", "quadrupole_coupling_size_MHz": 97.2, "highest_NQR_line_MHz": 48.7}, "Ir2": {"Vzz_1e21_V_per_m2": -4.35, "asymmetry": 0.79, "Vzz_axis": "at 58° to its shortest bond (to Ir)", "isotope": "191Ir", "quadrupole_coupling_size_MHz": 85.9, "highest_NQR_line_MHz": 47.2}, "Ir3": {"Vzz_1e21_V_per_m2": 2.78, "asymmetry": 0.27, "Vzz_axis": "at 38° to its shortest bond (to Ir)", "isotope": "191Ir", "quadrupole_coupling_size_MHz": 54.9, "highest_NQR_line_MHz": 27.8}, "Ir4": {"Vzz_1e21_V_per_m2": -4.17, "asymmetry": 0.15, "Vzz_axis": "along b (towards a neighbouring Ir)", "isotope": "191Ir", "quadrupole_coupling_size_MHz": 82.3, "highest_NQR_line_MHz": 41.3}}}, "structure": {"cell": {"a": 9.772, "b": 2.71, "c": 6.382, "beta": 104.5}, "sites": [["Fe", "2a", 0, 0, 0], ["Fe", "2a", 0.3303, 0, 0.6766], ["Ir", "2a", 0.0527, 0, 0.6213], ["Ir", "2a", 0.3876, 0, 0.2829], ["Ir", "2a", 0.6657, 0, 0.3398], ["Ir", "2a", 0.7245, 0, 0.9485]], "relaxed_in": "r²SCAN", "starting_structure": "a calculated one from the Alexandria database"}, "ground_state": {"method": "r²SCAN", "program": "dft", "energy_above_hull_meV_per_atom": 36, "magnetic_order": "antiferromagnetic"}, "notes_on_the_results": {"notes": ["By Löwdin's projections in the DFT code, Ir1's d orbitals hold 7.96 electrons, and dxy + dx²−y² − (dxz + dyz)/2 − dz² is +0.01, with z along the axis of Vzz; Ir2's d orbitals hold 7.94 electrons, and dxy + dx²−y² − (dxz + dyz)/2 − dz² is −0.02, with z along the axis of Vzz; Ir4's d orbitals hold 7.98 electrons, and dxy + dx²−y² − (dxz + dyz)/2 − dz² is +0.04, with z along the axis of Vzz. These counts move charge from anions to cations, so they compare only between sites with like neighbours, and to about 0.03 electron. A positive imbalance makes Vzz more positive, but uneven p orbitals, which aren't counted, often outweigh it.", "The gradient at Ir1, Ir2, Ir3 and Ir4 is less sure than the known error says.", "At Fe1 and Fe2, a coarser mesh of k-points may change the gradient by up to a quarter, or by 0.04 × 10²¹ V/m² where it is small.", "Where the asymmetry is near 1, Vzz's sign and axis say little."]}, "run_times": {"this_property": ["r²SCAN single point with electric field gradients (12 atoms, 1,120 k-points, spin-polarised): 3.4 min on 16 vCPUs (Intel Xeon).", "r²SCAN single point with electric field gradients on a coarser k-mesh as a check (12 atoms, 540 k-points, spin-polarised): 34 s on 16 vCPUs (Intel Xeon).", "r²SCAN single point (12 atoms, 576 k-points, spin-polarised): 69 s on 16 vCPUs (AMD EPYC).", "Together these used 82 vCPU-minutes."]}}